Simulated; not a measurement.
{"formula": "C2HK5N4", "space_group": "P4/ncc", "property": "band gap under pressure", "method": {"name": "r²SCAN+rVV10, from cells of slightly less and more volume with the shape and atoms relaxed, at 0 K", "program": "dft", "known_error": "In our tests of r²SCAN on nine mostly stiff crystals without moments, the gap's dE/d ln V was on average 1.0 eV from the measured one and its dE/dP 7 meV per GPa, though a soft crystal's error per GPa can be many times that."}, "notes": ["The remaining notes are on the crystal's structure and ground state.", "The gap in r²SCAN+rVV10 is typically 20 to 30% too narrow, by our tests."], "structure": {"origin_choice": 2, "cell": {"a": 8.982, "c": 10.915}, "sites": [["K", "4c", 0.25, 0.25, 0.1509], ["K", "16g", 0.0442, 0.6453, 0.1019], ["C", "8f", 0.1037, 0.8963, 0.25], ["N", "16g", 0.0551, 0.6532, 0.8478], ["H", "4c", 0.25, 0.25, 0.4023]], "relaxed_in": "r²SCAN+rVV10", "starting_structure": "a measured one from the Crystallography Open Database"}, "values": {"gap_slope_with_pressure_meV_per_GPa": null, "gap_slope_with_log_volume_eV": null, "least_direct_gap_slope_with_log_volume_eV": -5.02, "hydrostatic_bulk_modulus_GPa": 30.1}, "ground_state": {"method": "r²SCAN+rVV10", "program": "dft", "energy_above_hull_meV_per_atom": 0, "band_gap_eV": 4.46, "magnetic_order": "none"}, "notes_on_the_results": {"notes": ["With 2% less and more volume (steps of 0.02 in ln V), and the shape and atoms relaxed, the pressure changes by +0.63 and −0.57 GPa, which is a bulk modulus of 30.1 GPa. Each 1% of volume changes a by 0.34% and c by 0.32%.", "The r²SCAN+rVV10 gap changes by +86 meV when squeezed and by −100 meV when stretched. Those make no single slope, as the bottom of the conduction bands moves to another k-point when squeezed. The squeezed side alone gives a dE/d ln V of −4.29 eV and the stretched side −5.00, and neither counts as a result.", "The least direct gap changes by +101 meV when squeezed and by −100 meV when stretched, so its dE/d ln V is −5.02 eV and its dE/dP is 166.8 meV per GPa."]}, "run_times": {"this_property": ["r²SCAN+rVV10 relaxation in a fixed cell, 5 runs (48 atoms, 54 k-points): from 25 s to 39 s (both of those: 3 steps) on 16 vCPUs (AMD EPYC), summing to 2.8 min.", "r²SCAN+rVV10 single point with band energies, 3 runs (48 atoms, 3×3×3 k-mesh): from 20 s to 23 s (both of those: bands at 21 k-points) on 16 vCPUs (AMD EPYC), summing to 66 s.", "Together these used 62 vCPU-minutes."]}}